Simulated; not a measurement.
{"title": "Selective deposition: binding and first reactions of Ru(EtCp)(dmpd) [(2,4-dimethylpentadienyl)(ethylcyclopentadienyl)ruthenium] on amorphous HfO₂ with 6.7 OH per nm²", "notation": "A star marks what is bound to the surface. EtCp is ethylcyclopentadienyl and dmpd is 2,4-dimethylpentadienyl.", "series": [{"series": "Selective deposition: Ru(EtCp)(dmpd) [(2,4-dimethylpentadienyl)(ethylcyclopentadienyl)ruthenium] on each surface", "what_changes": "the surface"}, {"series": "Selective deposition: each precursor on amorphous HfO₂ with 6.7 OH per nm²", "what_changes": "the precursor"}], "method": {"slab": "The slab was cut from a glass that the learned potential PET-MAD-S 1.6 quenched from the melt, and that r²SCAN+rVV10 relaxed to zero stress. Its lower part is held, and carries three split water molecules. That potential placed the water, and annealed the slab, and r²SCAN+rVV10 then chose among several forms. For this record DFT relaxed all but the 49 held atoms of the slab's 105 (Hf₂₈H₁₄O₆₃), in a periodic cell of 11.05 by 10.82 Å at 92° (1.19 nm²) that is 35 Å high.", "dft": "Plane-wave PAW DFT, with a cutoff of 540 eV (around which the plane waves fade out), the Γ point alone, Gaussian smearing of 0.01 eV and a dipole correction. Each gas is one molecule in a box, at the same cutoff. Structures were converged on r²SCAN+rVV10's own forces, to 0.03 eV/Å unless a doubt says otherwise, by our optimiser, in which a learned potential only chooses the next point. Each energy is then a single point with a search for lower electronic states, magnetic ones included. The values in HSE06-D3(BJ), optB88-vdW, rev-vdW-DF2 and ωB97M-V are such single points on r²SCAN+rVV10's structures, and not those methods' own minima or saddles.", "search_for_poses": "Poses of the whole molecule were proposed by the learned potential PET-MAD-S 1.6.0 and another learned potential, from 240 starts and by brief heating. DFT relaxed 6 of the lowest. The bound state is the lowest that stayed whole, of those and of the reactions' own starts, and a lower one may exist.", "search_for_reactions": "The sorts of reaction were chosen by rule, from the molecule's groups and the face's sites. Each was searched with the potential PET-MAD (PET-MAD-S 1.6, learned from r²SCAN without spin), with D3(BJ) added, from many docked starts at a few sites of each kind and from the lowest poses, by climbing from half-made bonds and by driving them. A second search with a learned potential proposed further paths. DFT followed the likeliest paths of the likeliest sorts, going by their tops and by how firmly their products are held. A product is its own path's, and a lower one may lie at another site. A saddle has a negative curvature in DFT, and was followed down on both sides. No barrier was searched for between the gas, the bound state and a path's own start. A lower path, or another reaction altogether, may exist.", "warnings": "The optimiser's points go through the program's interface for dynamics, which can warn of a trajectory's energy whenever the search jumps to an unrelated structure. A real change of electronic state at a given structure shows against its single point, and is then listed as a doubt.", "states": "All of these are r²SCAN+rVV10's, unless a key names another method. An atom's number is its place in the cell, and a bonded neighbour is any atom within about 1.3 times the sum of the covalent radii, which at a saddle can be a mere contact. Energies count from the surface before the step, with any arriving gas far away. An imaginary wavenumber is from DFT's curvature along a direction that the optimiser's model gave, so its size is a lower limit. A slab's gap and edges are those of the whole thin slab at its k-points, surface states and underside included, so they aren't the material's own. Where a molecule has no bound empty level, its LUMO is a state of its box. The dipole is the whole cell's, and is positive where its positive end is on top. Lists of vibrations hold the other atoms still, and so can give a smaller imaginary one. Positions are those of the molecule and the atoms that hold it, with the vacuum along +z."}, "known_errors": ["This method's transition states missed our check against measurements: r²SCAN+rVV10 put 18 of 19, mostly of small molecules on silicon and metals, lower against the gas than experiments do, and was off by 0.38 eV on average (76% of their mean size, or 3.7 decades in a rate at 250 °C), and rev-vdW-DF2 by 0.30 eV (59%). A second check judged r²SCAN+rVV10's mean errors by pass marks that we fixed beforehand. Its measurements are mostly of small molecules, and its desorptions mostly of weakly bound ones, near 200 K. The 55 free-energy barriers to desorption from metals were 22% off, mostly too high, which passes, but is no better than guessing one value for all (rev-vdW-DF2 was 30% off, mostly too low, and misses). Without Au and Ag r²SCAN+rVV10's error is 32%, which would miss. The 31 on bare oxides and graphite were 18% off, which passes (rev-vdW-DF2 was 29% off, and misses). The 20 prefactors of desorption were 1.5 decades off, mostly too high, which only just passes, but is no better than guessing one value for all. The 16 free-energy barriers to a first reaction on metals were 26% off, mostly too low, which misses (rev-vdW-DF2 was 26% off, mostly too low, and misses). The 14 free-energy barriers to a layer's decomposition on metals were 51% off, mostly too high, which misses, and is no better than guessing one value for all (rev-vdW-DF2 was 50% off, and misses). The worst was four times too high, in a perfect layer that left its fragments no free site, and 3 more layers gave no value. The 10 chances that a precursor reacts at a collision were 4.2 decades off, too high in 8, which misses, and is no better than guessing one value for all (rev-vdW-DF2 was 4.0 decades off, too high in 8, and misses). About half of those references are our estimates from the dose that saturates a face, whereas the calculation is for its best site. The 12 chances that H₂ or CH₄ reacts at a collision with a metal were 1.6 decades off, too high in 12, which passes (rev-vdW-DF2 was 1.0 decades off, too high in 10, and passes). The 43 full layers' densities were 27% off, which misses. On metals the outcome was right for 42 of 43 molecules that react on heating, and 18 of 27 that leave whole, which misses. Another 5 of its slowest cases hadn't ended. No rate was checked for a precursor of Mo, Ru or Hf, on a native oxide, or for any precursor on a layer.", "In r²SCAN+rVV10, 39 bound states moved by 0.02 eV on average (1% of the binding), and by 0.2 eV at most. The tops of 34 fastest reactions moved by 0.11 eV (11% of the barrier): four were lower by 0.1 to 0.5 eV, and three were higher, the worst by 0.8 and 1.2 eV. Once a slower reaction's top fell by 0.5 eV, which made it the fastest. Both searches share their potentials and their rules for sites, so they can miss the same path.", "Outside the rates, energies are electronic ones, extrapolated to no smearing, with no zero-point, thermal or entropy terms and no spin–orbit coupling. They hold for this slab and coverage, and the slab's size wasn't varied for this case.", "The face is one ideal slab, without steps, defects or impurities other than any that its description names, and it carries one such molecule in each cell.", "These are calculated steps on ideal slabs, and no forecast of whether or where a film grows, even where the methods agree. A rule that we built on such steps called 22 of 50 published cases of selective deposition rightly (44%), where always saying “no selectivity” gets 25."], "doubts": ["This is one patch of 1.2 nm² of one glass, whose sites differ from each other and from other patches'."], "binding": {"value": {"quantity": "adsorption energy, which is negative where it binds. With its sign turned it's the barrier to desorption, if none lies in the way of adsorption", "eV": {"r²SCAN+rVV10": -1.43, "HSE06-D3(BJ)": -1.63, "optB88-vdW": -1.5, "rev-vdW-DF2": -1.15, "ωB97M-V": -1.55}, "agreement": "The slab's 5 methods with dispersion agree on the sign, and span 0.48 eV, or 34% of r²SCAN+rVV10's value."}, "relaxed_poses_above_the_lowest_in_r²SCAN+rVV10_eV": "0.00, 0.05, 0.05, 0.09, 0.09, 0.37. These are the relaxations' own energies, before any search for a lower magnetic state.", "held_by": "no bond or hydrogen bond, going by distances", "shortest_distances_Å": {"its H to the face's Hf": 2.81}, "states": {"the surface alone": {"bonded_neighbours_Å": {"Hf71": "O100 2.00, O56 2.04, O80 2.06, O70 2.12, O67 2.20, O61 2.25", "Hf73": "O59 1.95, O63 2.05, O76 2.08, O77 2.09, O66 2.20, O67 2.23"}, "bader_charges_e": {"Hf71": 2.71, "Hf73": 2.67}, "gap_eV": {"r²SCAN+rVV10": 4.29, "HSE06-D3(BJ)": 5.31}, "band_edges_from_the_vacuum_eV": {"r²SCAN+rVV10": {"highest_filled": -5.69, "lowest_empty": -1.4}, "HSE06-D3(BJ)": {"highest_filled": -6.39, "lowest_empty": -1.07}}, "dipole_e_Å": 0.45}, "the free molecule": {"bonded_neighbours_Å": {"Ru106": "10 C at 2.15 to 2.25", "H131": "C123 1.08", "H140": "C129 1.09"}, "bader_charges_e": {"Ru106": 0.73, "H131": 0.01, "H140": -0.01}, "homo_lumo_gap_eV": {"r²SCAN+rVV10": 3.93, "HSE06-D3(BJ)": 4.75}}, "the bound molecule": {"bonded_neighbours_Å": {"Hf71": "O100 2.01, O56 2.03, O80 2.06, O70 2.11, O67 2.19, O61 2.27", "Hf73": "O59 1.96, O63 2.06, O76 2.08, O77 2.10, O66 2.20, O67 2.24", "Ru106": "10 C at 2.16 to 2.24", "H131": "C123 1.08", "H140": "C129 1.09"}, "bader_charges_e": {"Hf71": 2.71, "Hf73": 2.67, "Ru106": 0.71, "H131": 0.04, "H140": -0.01, "sum over the atoms from the gas": 0.04}, "gap_eV": {"r²SCAN+rVV10": 3.71, "HSE06-D3(BJ)": 4.65}, "dipole_e_Å": 0.71}}, "vibrations": {"method": "r²SCAN+rVV10, harmonic, with imaginary wavenumbers written as negative", "moving_atoms": "C14H20Ru", "zero_point_energy_less_the_reactants_eV": 0.04, "wavenumbers_per_cm": [3226, 3216, 3206, 3204, 3197, 3187, 3118, 3105, 3099, 3098, 3097, 3087, 3077, 3069, 3066, 3044, 3026, 3002, 2997, 2995, 1535, 1514, 1504, 1496, 1490, 1487, 1482, 1475, 1471, 1465, 1460, 1422, 1407, 1397, 1394, 1387, 1384, 1383, 1377, 1337, 1302, 1288, 1248, 1220, 1203, 1090, 1082, 1073, 1067, 1053, 1052, 1039, 1036, 1030, 1012, 1003, 991, 978, 966, 937, 918, 908, 887, 877, 875, 869, 846, 844, 833, 823, 786, 639, 623, 612, 597, 567, 539, 456, 452, 447, 434, 424, 400, 386, 368, 339, 308, 268, 242, 236, 217, 213, 188, 186, 155, 122, 112, 89, 65, 56, 50, 36, 30, 29, 18]}, "positions_Å": "O56 6.75 6.89 13.47; O59 7.00 -0.36 13.49; O61 8.29 4.70 14.78; O63 8.86 1.73 14.24; O66 6.56 1.86 15.08; O67 7.95 8.77 14.83; O70 5.88 5.33 15.81; Hf71 7.42 6.71 15.38; Hf73 7.91 0.14 15.15; O76 9.93 -0.30 15.40; O77 6.49 -0.18 16.65; O80 9.46 6.84 15.63; O100 6.56 7.72 16.90; Ru106 8.41 3.36 19.52; C107 7.33 4.24 21.21; C108 8.57 3.73 21.73; C109 9.61 4.54 22.44; C110 11.01 3.94 22.37; C111 8.57 2.32 21.50; C112 7.36 1.96 20.85; C113 6.57 3.15 20.67; H114 7.02 5.27 21.25; H115 9.61 5.55 22.02; H116 9.31 4.65 23.49; H117 11.32 3.79 21.33; H118 11.06 2.98 22.88; H119 11.74 4.60 22.85; H120 9.37 1.64 21.76; H121 7.08 0.97 20.54; H122 5.56 3.19 20.30; C123 8.20 4.95 18.07; C124 9.57 4.88 18.48; C125 10.23 6.09 19.07; C126 10.30 3.66 18.46; C127 9.79 2.36 18.18; C128 10.64 1.17 18.52; C129 8.46 2.20 17.69; H130 7.70 5.87 18.35; H131 7.87 4.54 17.12; H132 9.51 6.72 19.59; H133 10.66 6.69 18.26; H134 11.04 5.83 19.76; H135 11.28 3.69 18.92; H136 11.37 1.40 19.30; H137 11.17 0.83 17.62; H138 10.02 0.33 18.85; H139 8.10 2.76 16.84; H140 8.07 1.18 17.75"}, "reactions": [{"sort": "exchange of its dmpd with the face's O–H", "equation": "O–H* + Ru(EtCp)(dmpd) → O–Ru(EtCp)* + Hdmpd", "reacting_bonds": {"where_the_path's_search_began": "at an OH bonded to two Hf, with that group's own hydrogen", "bonds_to_form": ["H99–C123", "Ru106–O72"], "bonds_to_break": ["O72–H99"], "bonds_free_to_break_or_stay": ["Ru106–C123", "Ru106–C124", "Ru106–C126", "Ru106–C127", "Ru106–C129"]}, "outcome": "Two saddles were found on the path. The product has a lower form, which DFT relaxed from another start, and the way to it wasn't calculated.", "values": [{"quantity": "barrier, from the bound molecule to the highest saddle", "eV": {"r²SCAN+rVV10": 1.33, "HSE06-D3(BJ)": 1.55, "optB88-vdW": 1.2, "rev-vdW-DF2": 1.26, "ωB97M-V": 1.51}, "agreement": "The slab's 5 methods with dispersion span 0.35 eV, or 26% of r²SCAN+rVV10's value."}, {"quantity": "energy of the highest saddle, from the reactants apart", "eV": {"r²SCAN+rVV10": -0.1, "HSE06-D3(BJ)": -0.09, "optB88-vdW": -0.3, "rev-vdW-DF2": 0.11, "ωB97M-V": -0.03}, "agreement": "The slab's 5 methods with dispersion disagree on the sign, and span 0.41 eV, about a value near zero."}, {"quantity": "reaction energy with all the products on the surface, from the reactants apart", "eV": {"r²SCAN+rVV10": -0.77, "HSE06-D3(BJ)": -0.68, "optB88-vdW": -0.93, "rev-vdW-DF2": -0.54, "ωB97M-V": -0.66}, "agreement": "The slab's 5 methods with dispersion agree on the sign, and span 0.39 eV, or 51% of r²SCAN+rVV10's value."}, {"quantity": "reaction energy with the by-product in the gas, from the reactants apart", "eV": {"r²SCAN+rVV10": 0.46, "HSE06-D3(BJ)": 0.31, "optB88-vdW": 0.34, "rev-vdW-DF2": 0.59, "ωB97M-V": 0.34}, "agreement": "The slab's 5 methods with dispersion agree on the sign, and span 0.28 eV, or 61% of r²SCAN+rVV10's value."}, {"quantity": "the same, with the product in its settled form", "eV": {"r²SCAN+rVV10": 0.33, "HSE06-D3(BJ)": 0.17, "optB88-vdW": 0.23, "rev-vdW-DF2": 0.49, "ωB97M-V": 0.21}, "agreement": "The slab's 5 methods with dispersion agree on the sign, and span 0.32 eV, or 97% of r²SCAN+rVV10's value."}, {"quantity": "desorption energy of the by-product, which includes the surface's relaxation afterwards, with no barrier searched for", "eV": {"r²SCAN+rVV10": 1.23, "HSE06-D3(BJ)": 0.99, "optB88-vdW": 1.27, "rev-vdW-DF2": 1.13, "ωB97M-V": 1.0}, "agreement": "The slab's 5 methods with dispersion agree on the sign, and span 0.28 eV, or 23% of r²SCAN+rVV10's value."}], "states": [{"state": "the path's start", "is": "a minimum", "energy_eV": -1.38, "lengths_Å": {"H99–C123": 2.3, "Ru106–O72": 3.82, "O72–H99": 0.97, "Ru106–C123": 2.18, "Ru106–C124": 2.16, "Ru106–C126": 2.18, "Ru106–C127": 2.15, "Ru106–C129": 2.18}, "bonded_neighbours_Å": {"O72": "H99 0.97, Hf74 2.12, Hf55 2.19", "H99": "O72 0.97", "Ru106": "10 C at 2.15 to 2.25", "C123": "H131 1.08, H130 1.09, C124 1.43, Ru106 2.18", "C124": "C126 1.43, C123 1.43, C125 1.50, Ru106 2.16", "C126": "H135 1.09, C124 1.43, C127 1.43, Ru106 2.18", "C127": "C129 1.43, C126 1.43, C128 1.50, Ru106 2.15", "C129": "H139 1.08, H140 1.09, C127 1.43, Ru106 2.18"}, "bader_charges_e": {"O72": -1.33, "H99": 0.6, "Ru106": 0.71, "C123": -0.15, "C124": -0.08, "C126": -0.11, "C127": -0.08, "C129": -0.14, "sum over the atoms from the gas": 0.03}, "gap_eV": {"r²SCAN+rVV10": 3.67, "HSE06-D3(BJ)": 4.64}, "dipole_e_Å": 0.61}, {"state": "saddle 1", "is": "a saddle", "energy_eV": -0.29, "lengths_Å": {"H99–C123": 1.35, "Ru106–O72": 3.35, "O72–H99": 1.53, "Ru106–C123": 2.27, "Ru106–C124": 2.15, "Ru106–C126": 2.18, "Ru106–C127": 2.18, "Ru106–C129": 2.2}, "angles_deg": {"O72–H99–C123": 135, "Ru106–C123–H99": 61, "H99–O72–Ru106": 22, "C123–Ru106–O72": 52, "C124–Ru106–O72": 90, "C126–Ru106–O72": 120, "C127–Ru106–O72": 119, "C129–Ru106–O72": 87}, "imaginary_wavenumber_per_cm": 892, "bonded_neighbours_Å": {"O72": "Hf74 2.04, Hf55 2.06", "H99": "C123 1.35, Ru106 2.01", "Ru106": "H99 2.01, 10 C at 2.15 to 2.27", "C123": "H131 1.09, H130 1.09, H99 1.35, C124 1.46, Ru106 2.27", "C124": "C126 1.42, C123 1.46, C125 1.50, Ru106 2.15", "C126": "H135 1.09, C124 1.42, C127 1.43, Ru106 2.18", "C127": "C129 1.42, C126 1.43, C128 1.50, Ru106 2.18", "C129": "H139 1.08, H140 1.09, C127 1.42, Ru106 2.20"}, "bader_charges_e": {"O72": -1.31, "H99": 0.28, "Ru106": 0.78, "C123": -0.17, "C124": -0.08, "C126": -0.1, "C127": -0.07, "C129": -0.14}, "gap_eV": {"r²SCAN+rVV10": 2.86, "HSE06-D3(BJ)": 3.97}, "dipole_e_Å": 1.35}, {"state": "intermediate 1", "is": "a minimum", "energy_eV": -0.4, "lengths_Å": {"H99–C123": 1.21, "Ru106–O72": 3.64, "O72–H99": 2.04, "Ru106–C123": 2.31, "Ru106–C124": 2.15, "Ru106–C126": 2.19, "Ru106–C127": 2.18, "Ru106–C129": 2.19}, "other_bonds_since_the_reactants": "H99–Ru106 formed, and O51–Hf55 parted"}, {"state": "saddle 2", "is": "a saddle", "energy_eV": -0.1, "lengths_Å": {"H99–C123": 1.11, "Ru106–O72": 3.03, "O72–H99": 2.01, "Ru106–C123": 2.76, "Ru106–C124": 2.23, "Ru106–C126": 2.18, "Ru106–C127": 2.18, "Ru106–C129": 2.19}, "angles_deg": {"O72–H99–C123": 166, "Ru106–C123–H99": 61, "H99–O72–Ru106": 53, "C123–Ru106–O72": 65, "C124–Ru106–O72": 96, "C126–Ru106–O72": 124, "C127–Ru106–O72": 119, "C129–Ru106–O72": 85}, "imaginary_wavenumber_per_cm": 74, "bonded_neighbours_Å": {"O72": "Hf74 2.02, Hf55 2.04", "H99": "C123 1.11", "Ru106": "9 C at 2.12 to 2.26", "C123": "H130 1.09, H131 1.09, H99 1.11, C124 1.50", "C124": "C126 1.41, C125 1.50, C123 1.50, Ru106 2.23", "C126": "H135 1.09, C124 1.41, C127 1.43, Ru106 2.18", "C127": "C129 1.41, C126 1.43, C128 1.50, Ru106 2.18", "C129": "H139 1.08, H140 1.08, C127 1.41, Ru106 2.19"}, "bader_charges_e": {"O72": -1.32, "H99": 0.09, "Ru106": 0.81, "C123": -0.04, "C124": -0.08, "C126": -0.1, "C127": -0.07, "C129": -0.15}, "gap_eV": {"r²SCAN+rVV10": 1.65, "HSE06-D3(BJ)": 2.71}, "dipole_e_Å": 1.51}, {"state": "the path's end", "is": "a minimum", "energy_eV": -0.77, "lengths_Å": {"H99–C123": 1.09, "Ru106–O72": 2.15, "O72–H99": 2.4, "Ru106–C123": 3.26, "Ru106–C124": 2.35, "Ru106–C126": 2.16, "Ru106–C127": 2.18, "Ru106–C129": 2.2}, "bonded_neighbours_Å": {"O72": "Hf74 2.08, Hf55 2.15, Ru106 2.15", "H99": "C123 1.09", "Ru106": "O72 2.15, 9 C at 2.16 to 2.35", "C123": "H131 1.09, H99 1.09, H130 1.09, C124 1.52", "C124": "C126 1.41, C125 1.51, C123 1.52, Ru106 2.35", "C126": "H135 1.09, C124 1.41, C127 1.43, Ru106 2.16", "C127": "C129 1.41, C126 1.43, C128 1.50, Ru106 2.18", "C129": "H139 1.08, H140 1.08, C127 1.41, Ru106 2.20"}, "bader_charges_e": {"O72": -1.27, "H99": 0.05, "Ru106": 0.9, "C123": 0.02, "C124": -0.07, "C126": -0.11, "C127": -0.08, "C129": -0.13}, "gap_eV": {"r²SCAN+rVV10": 2.91, "HSE06-D3(BJ)": 4.03}, "dipole_e_Å": 1.16}, {"state": "the surface after the step", "is": "a minimum", "lengths_Å": {"Ru106–O72": 2.07}, "bonded_neighbours_Å": {"O72": "Hf74 2.02, Hf55 2.09, Ru106 2.07", "Ru106": "O72 2.07, O103 2.11, C108 2.09, C113 2.09, C112 2.10, C107 2.12, C111 2.13"}, "bader_charges_e": {"O72": -1.29, "Ru106": 0.86}, "gap_eV": {"r²SCAN+rVV10": 2.51, "HSE06-D3(BJ)": 3.83}, "band_edges_from_the_vacuum_eV": {"r²SCAN+rVV10": {"highest_filled": -4.33, "lowest_empty": -1.82}, "HSE06-D3(BJ)": {"highest_filled": -5.09, "lowest_empty": -1.26}}, "dipole_e_Å": 0.55, "other_bonds_since_the_reactants": "O103–Ru106 formed"}, {"state": "the leaving gas", "is": "a molecule of C₇H₁₂", "lengths_Å": {"H99–C123": 1.09}, "bonded_neighbours_Å": {"H99": "C123 1.09", "C123": "H131 1.09, H99 1.09, H130 1.10, C124 1.50", "C124": "C126 1.34, C123 1.50, C125 1.50", "C126": "H135 1.09, C124 1.34, C127 1.46", "C127": "C129 1.34, C126 1.46, C128 1.50", "C129": "H139 1.08, H140 1.08, C127 1.34"}, "bader_charges_e": {"H99": -0.01, "C123": 0.03, "C124": -0.01, "C126": -0.04, "C127": -0.01, "C129": -0.05}, "homo_lumo_gap_eV": {"r²SCAN+rVV10": 4.32, "HSE06-D3(BJ)": 5.13}}, {"state": "the settled product", "bonded_neighbours_Å": {"O72": "Hf74 2.03, Hf55 2.08, Ru106 2.08", "Ru106": "O72 2.08, O103 2.12, C108 2.09, C113 2.09, C112 2.11, C111 2.12, C107 2.12"}, "bader_charges_e": {"O72": -1.29, "Ru106": 0.86}, "gap_eV": {"r²SCAN+rVV10": 2.43, "HSE06-D3(BJ)": 3.76}, "dipole_e_Å": 0.51}], "vibrations_at_its_top": {"method": "r²SCAN+rVV10, harmonic, with imaginary wavenumbers written as negative", "moving_atoms": "C14H21ORu", "zero_point_energy_less_the_reactants_eV": 0.04, "wavenumbers_per_cm": [3259, 3217, 3206, 3198, 3192, 3126, 3123, 3118, 3113, 3112, 3109, 3098, 3085, 3081, 3064, 3025, 3023, 3019, 3017, 3005, 2794, 1531, 1517, 1500, 1493, 1489, 1487, 1483, 1479, 1476, 1471, 1465, 1453, 1424, 1414, 1408, 1404, 1392, 1390, 1385, 1378, 1359, 1325, 1286, 1283, 1254, 1227, 1184, 1089, 1074, 1072, 1067, 1064, 1051, 1047, 1033, 1013, 1008, 994, 981, 972, 955, 938, 932, 914, 904, 873, 864, 843, 821, 809, 790, 763, 679, 610, 600, 595, 574, 572, 481, 470, 447, 442, 431, 419, 399, 372, 358, 332, 327, 304, 273, 270, 237, 230, 226, 217, 198, 184, 161, 130, 118, 102, 82, 76, 69, 59, 35, 30, 18, -103]}, "positions_Å": {"saddle 2": "Hf55 4.24 4.72 16.88; O72 5.04 2.92 17.42; Hf74 4.89 1.48 16.01; H99 5.07 1.65 18.98; Ru106 7.23 2.64 19.50; C107 8.78 2.21 17.99; C108 9.35 2.56 19.25; C109 10.33 1.72 20.01; C110 11.74 1.86 19.42; C111 8.93 3.91 19.55; C112 8.13 4.38 18.46; C113 8.04 3.33 17.51; H114 8.93 1.26 17.49; H115 10.34 2.02 21.06; H116 10.02 0.68 19.97; H117 12.10 2.89 19.48; H118 11.74 1.58 18.36; H119 12.44 1.22 19.95; H120 9.21 4.47 20.42; H121 7.69 5.37 18.36; H122 7.43 3.35 16.62; C123 5.20 0.78 19.65; C124 6.58 0.64 20.22; C125 7.28 -0.65 19.92; C126 7.07 1.42 21.29; C127 6.71 2.77 21.62; C128 7.54 3.46 22.67; C129 5.76 3.51 20.88; H130 4.96 -0.09 19.04; H131 4.45 0.90 20.44; H132 7.37 -0.81 18.85; H133 6.70 -1.49 20.32; H134 8.28 -0.70 20.37; H135 7.97 1.05 21.78; H136 7.59 4.53 22.48; H137 8.55 3.07 22.72; H138 7.08 3.32 23.65; H139 4.86 3.08 20.47; H140 5.70 4.57 21.09", "the surface after the step": "Hf55 4.21 4.56 16.73; O72 5.08 2.82 17.51; Hf74 4.96 1.35 16.13; O103 5.18 5.11 18.53; Ru106 6.69 3.64 18.52; C107 8.17 2.14 18.75; C108 7.95 2.84 19.98; C109 7.53 2.22 21.27; C110 8.73 1.72 22.08; C111 8.30 4.22 19.78; C112 8.66 4.39 18.41; C113 8.57 3.09 17.77; H114 7.99 1.08 18.58; H115 6.96 2.94 21.85; H116 6.85 1.38 21.06; H117 9.40 2.55 22.32; H118 9.30 0.99 21.52; H119 8.41 1.26 23.02; H120 8.26 5.00 20.53; H121 8.95 5.31 17.94; H122 8.75 2.91 16.71"}}, {"sort": "exchange of its EtCp with the face's O–H", "equation": "O–H* + Ru(EtCp)(dmpd) → O–Ru(dmpd)* + EtCpH", "reacting_bonds": {"where_the_path's_search_began": "at an OH bonded to two Hf, with that group's own hydrogen", "bonds_to_form": ["H99–C107", "Ru106–O72"], "bonds_to_break": ["O72–H99"], "bonds_free_to_break_or_stay": ["Ru106–C107", "Ru106–C108", "Ru106–C111", "Ru106–C112", "Ru106–C113"]}, "outcome": "Two saddles were found on the path.", "doubts": ["Some of these results are doubtful; see the notes after them."], "values": [{"quantity": "barrier, from the bound molecule to the highest saddle", "eV": {"r²SCAN+rVV10": 2.03, "HSE06-D3(BJ)": 2.37, "optB88-vdW": 1.94, "rev-vdW-DF2": 1.97, "ωB97M-V": 2.54}, "agreement": "The slab's 5 methods with dispersion span 0.60 eV, or 30% of r²SCAN+rVV10's value."}, {"quantity": "energy of the highest saddle, from the reactants apart", "eV": {"r²SCAN+rVV10": 0.61, "HSE06-D3(BJ)": 0.74, "optB88-vdW": 0.45, "rev-vdW-DF2": 0.82, "ωB97M-V": 0.99}, "agreement": "The slab's 5 methods with dispersion agree on the sign, and span 0.54 eV, or 89% of r²SCAN+rVV10's value."}, {"quantity": "reaction energy with all the products on the surface, from the reactants apart", "eV": {"r²SCAN+rVV10": -0.12, "HSE06-D3(BJ)": 0.06, "optB88-vdW": -0.29, "rev-vdW-DF2": 0.13, "ωB97M-V": 0.2}, "agreement": "The slab's 5 methods with dispersion disagree on the sign, and span 0.49 eV, or 408% of r²SCAN+rVV10's value."}, {"quantity": "reaction energy with the by-product in the gas, from the reactants apart", "eV": {"r²SCAN+rVV10": 0.69, "HSE06-D3(BJ)": 0.65, "optB88-vdW": 0.54, "rev-vdW-DF2": 0.83, "ωB97M-V": 0.77}, "agreement": "The slab's 5 methods with dispersion agree on the sign, and span 0.29 eV, or 42% of r²SCAN+rVV10's value."}, {"quantity": "desorption energy of the by-product, which includes the surface's relaxation afterwards, with no barrier searched for", "eV": {"r²SCAN+rVV10": 0.8, "HSE06-D3(BJ)": 0.6, "optB88-vdW": 0.83, "rev-vdW-DF2": 0.7, "ωB97M-V": 0.57}, "agreement": "The slab's 5 methods with dispersion agree on the sign, and span 0.26 eV, or 32% of r²SCAN+rVV10's value."}], "states": [{"state": "saddle 2", "is": "a saddle", "energy_eV": 0.61, "lengths_Å": {"H99–C107": 1.36, "Ru106–O72": 2.13, "O72–H99": 1.28, "Ru106–C107": 2.97, "Ru106–C108": 3.04, "Ru106–C111": 2.51, "Ru106–C112": 2.17, "Ru106–C113": 2.4}, "angles_deg": {"O72–H99–C107": 153, "Ru106–C107–H99": 57, "H99–O72–Ru106": 92, "C107–Ru106–O72": 58, "C108–Ru106–O72": 68, "C111–Ru106–O72": 95, "C112–Ru106–O72": 109, "C113–Ru106–O72": 81}, "imaginary_wavenumber_per_cm": 1184, "bonded_neighbours_Å": {"O72": "Ru106 2.13, Hf74 2.16, Hf55 2.28", "H99": "C107 1.36", "Ru106": "8 C at 2.12 to 2.51, O72 2.13", "C107": "H114 1.09, H99 1.36, C108 1.43, C113 1.48", "C108": "C111 1.40, C107 1.43, C109 1.48", "C111": "H120 1.08, C108 1.40, C112 1.43, Ru106 2.51", "C112": "H121 1.08, C113 1.42, C111 1.43, Ru106 2.17", "C113": "H122 1.08, C112 1.42, C107 1.48, Ru106 2.40"}, "bader_charges_e": {"O72": -1.26, "H99": 0.4, "Ru106": 0.89, "C107": -0.16, "C108": -0.02, "C111": -0.13, "C112": -0.11, "C113": -0.16}, "gap_eV": {"r²SCAN+rVV10": 2.6, "HSE06-D3(BJ)": 3.59}, "dipole_e_Å": 0.85}, {"state": "the path's end", "is": "a minimum", "energy_eV": -0.12, "lengths_Å": {"H99–C107": 1.1, "Ru106–O72": 2.1, "O72–H99": 2.41, "Ru106–C107": 2.98, "Ru106–C108": 2.92, "Ru106–C111": 2.5, "Ru106–C112": 2.11, "Ru106–C113": 2.26}, "bonded_neighbours_Å": {"O72": "Hf74 2.08, Hf55 2.17, Ru106 2.10", "H99": "C107 1.10", "Ru106": "O72 2.10, 8 C at 2.11 to 2.50", "C107": "H99 1.10, H114 1.10, C108 1.50, C113 1.51", "C108": "C111 1.37, C109 1.48, C107 1.50", "C111": "H120 1.08, C108 1.37, C112 1.45, Ru106 2.50", "C112": "H121 1.08, C113 1.42, C111 1.45, Ru106 2.11", "C113": "H122 1.08, C112 1.42, C107 1.51, Ru106 2.26"}, "bader_charges_e": {"O72": -1.28, "H99": 0.08, "Ru106": 0.96, "C107": 0.03, "C108": -0.03, "C111": -0.1, "C112": -0.11, "C113": -0.16}, "gap_eV": {"r²SCAN+rVV10": 2.53, "HSE06-D3(BJ)": 3.57}, "dipole_e_Å": 1.26}, {"state": "the surface after the step", "is": "a minimum", "lengths_Å": {"Ru106–O72": 2.06}, "bonded_neighbours_Å": {"O72": "Hf74 2.04, Hf55 2.12, Ru106 2.06", "Ru106": "O72 2.06, O103 2.12, C129 2.08, C124 2.12, C123 2.12, C126 2.13, C127 2.13"}, "bader_charges_e": {"O72": -1.29, "Ru106": 0.93}, "gap_eV": {"r²SCAN+rVV10": 2.46, "HSE06-D3(BJ)": 3.74}, "band_edges_from_the_vacuum_eV": {"r²SCAN+rVV10": {"highest_filled": -4.36, "lowest_empty": -1.9}, "HSE06-D3(BJ)": {"highest_filled": -5.13, "lowest_empty": -1.39}}, "dipole_e_Å": 0.54, "other_bonds_since_the_reactants": "O103–Ru106 formed"}], "notes_on_the_results": {"doubts": ["In saddle 2 the molecule comes within 3.0 Å of its periodic image, so the values are those of a crowded layer."]}}], "other_sorts_that_were_searched": [{"sort": "scission of its Ru–dmpd bond", "equation": "Ru(EtCp)(dmpd) → Ru(EtCp)* + dmpd*", "outcome": "The potential ranked it behind those above, so DFT didn't follow it."}], "rates": {"about": "Rates are by transition-state theory, from each named method's energies on r²SCAN+rVV10's structures, with a value for each temperature. The spread is the range of the methods' logarithms. rev-vdW-DF2 and optB88-vdW are close kin, so their agreement shows little. Gases are ideal, with their translation, rigid rotation, symmetry number and spin. Calculated vibrations are r²SCAN+rVV10's harmonic ones, of the whole molecule and of the surface's light atoms that it engages. A small imaginary one counts as real, and any under 50 cm⁻¹ is raised to that. Estimated vibrations come from a rule of ours, which turns a gas's rigid motions into soft vibrations and is fitted to calculated ones, so their prefactors are only typical ones. On 919 calculated states, most of them outside that fit, it misses the free energy's thermal part by 12% on average (about 13-fold in a rate at 280 °C), and by far more with bulky ligands, so it's shifted to match a like calculated state where there is one. Every site is taken to cover 0.2 nm², to match the calculated one, to ignore its neighbours and to trap each molecule that strikes it while it's empty. Desorption follows from that by detailed balance. “At once” marks a constant over kT/h, about 10¹³ s⁻¹, where this theory fails and no spread is given. A reaction's rate is how fast an unreacted site is converted for good, if that were its only reaction. A product can fall back until its by-product leaves, or until a further step uses it up, which is assumed to take a second. Only the time that a site spends unreacted is counted, so a rate can exceed that step's. The rate includes the wait for a molecule, so it can't exceed the collisions, and methods that all reach that limit may still differ on the barrier. Tunnelling, other conformers and a weakly bound molecule's free gliding are left out, so the spread isn't the whole error. These are single steps on an ideal face, and not rates of growth.", "celsius": [150, 250, 350, 450], "gas_pressure_Pa": 10, "log10_collisions_with_a_site_per_second": [4.2, 4.1, 4.1, 4.1], "the_whole_molecule": {"vibrations": "calculated", "entropy_of_adsorption_J_per_mol_K_at_250_C_and_1_bar": -193, "desorption": {"log10_prefactor_per_second_at_250_C": 18.0, "arrhenius_activation_energy_eV_at_250_C": {"r²SCAN+rVV10": 1.3, "rev-vdW-DF2": 1.02, "optB88-vdW": 1.37, "HSE06-D3(BJ)": 1.51, "ωB97M-V": 1.42}, "log10_rate_constant_per_second": {"r²SCAN+rVV10": [2.5, 5.5, 7.5, 8.9], "rev-vdW-DF2": [5.8, 8.2, 9.7, 10.8], "optB88-vdW": [1.7, 4.8, 6.9, 8.4], "HSE06-D3(BJ)": [0.0, 3.5, 5.8, 7.5], "ωB97M-V": [1.1, 4.3, 6.5, 8.1], "spread": [5.8, 4.7, 3.9, 3.3]}}, "log10_share_of_sites_taken_if_it_did_not_react": {"r²SCAN+rVV10": [0.0, -1.4, -3.4, -4.8], "rev-vdW-DF2": [-1.6, -4.0, -5.6, -6.8], "optB88-vdW": [0.0, -0.8, -2.8, -4.4], "HSE06-D3(BJ)": [0.0, -0.1, -1.7, -3.4], "ωB97M-V": [0.0, -0.4, -2.4, -4.0], "spread": [1.6, 3.9, 3.9, 3.4]}}, "reactions": [{"equation": "O–H* + Ru(EtCp)(dmpd) → O–Ru(EtCp)* + Hdmpd", "vibrations": "calculated", "over_its_transition_state_from_the_bound_molecule": {"log10_prefactor_per_second_at_250_C": 11.9, "arrhenius_activation_energy_eV_at_250_C": {"r²SCAN+rVV10": 1.32, "rev-vdW-DF2": 1.25, "optB88-vdW": 1.19, "HSE06-D3(BJ)": 1.54, "ωB97M-V": 1.5}, "log10_rate_constant_per_second": {"r²SCAN+rVV10": [-3.8, -0.8, 1.3, 2.7], "rev-vdW-DF2": [-2.9, -0.1, 1.8, 3.2], "optB88-vdW": [-2.2, 0.5, 2.3, 3.6], "HSE06-D3(BJ)": [-6.4, -2.9, -0.5, 1.2], "ωB97M-V": [-6.0, -2.6, -0.2, 1.4], "spread": [4.2, 3.4, 2.8, 2.4]}}, "log10_reverse_rate_constant_per_second": {"r²SCAN+rVV10": [5.5, 7.0, 8.0, 8.7], "rev-vdW-DF2": [5.7, 7.1, 8.1, 8.8], "optB88-vdW": [5.9, 7.3, 8.3, 8.9], "HSE06-D3(BJ)": [6.4, 7.7, 8.6, 9.2], "ωB97M-V": [6.0, 7.4, 8.3, 9.0], "spread": [0.9, 0.7, 0.6, 0.5]}, "desorption_of_its_by_product": {"log10_prefactor_per_second_at_250_C": 20.1, "arrhenius_activation_energy_eV_at_250_C": {"r²SCAN+rVV10": 1.11, "rev-vdW-DF2": 1.01, "optB88-vdW": 1.15, "HSE06-D3(BJ)": 0.87, "ωB97M-V": 0.88}, "log10_rate_constant_per_second": {"r²SCAN+rVV10": [6.8, 9.4, 11.1, 12.3], "rev-vdW-DF2": [8.0, 10.3, 11.9, 13.0], "optB88-vdW": [6.3, 9.0, 10.8, 12.0], "HSE06-D3(BJ)": [9.7, 11.7, 13.0, "at once"], "ωB97M-V": [9.5, 11.6, 12.9, "at once"], "spread": [3.4, 2.7, 2.2, null]}}, "log10_chance_that_a_colliding_molecule_reacts_before_it_leaves": {"r²SCAN+rVV10": [-6.3, -6.2, -6.2, -6.2], "rev-vdW-DF2": [-8.8, -8.3, -7.9, -7.6], "optB88-vdW": [-4.0, -4.3, -4.6, -4.8], "HSE06-D3(BJ)": [-6.4, -6.4, -6.3, -6.2], "ωB97M-V": [-7.1, -6.9, -6.7, -6.6], "spread": [4.8, 4.0, 3.3, 2.8]}, "log10_rate_per_site_per_second_if_it_were_the_only_reaction": {"r²SCAN+rVV10": [-3.8, -2.1, -2.1, -2.1], "rev-vdW-DF2": [-4.6, -4.1, -3.8, -3.6], "optB88-vdW": [-2.4, -0.3, -0.5, -0.7], "HSE06-D3(BJ)": [-6.4, -3.0, -2.2, -2.2], "ωB97M-V": [-6.0, -3.0, -2.6, -2.6], "spread": [4.0, 3.8, 3.3, 2.9]}}, {"equation": "O–H* + Ru(EtCp)(dmpd) → O–Ru(dmpd)* + EtCpH", "vibrations": "calculated and estimated", "over_its_transition_state_from_the_bound_molecule": {"log10_prefactor_per_second_at_250_C": 11.9, "log10_rate_constant_per_second": {"r²SCAN+rVV10": [-11.5, -7.0, -4.0, -1.8], "rev-vdW-DF2": [-10.7, -6.4, -3.4, -1.3], "optB88-vdW": [-10.4, -6.2, -3.3, -1.2], "HSE06-D3(BJ)": [-15.6, -10.3, -6.7, -4.2], "ωB97M-V": [-17.6, -11.9, -8.1, -5.3], "spread": [7.2, 5.7, 4.8, 4.1]}}, "log10_rate_per_site_per_second_if_it_were_the_only_reaction": {"r²SCAN+rVV10": [-11.5, -8.4, -7.4, -6.7], "rev-vdW-DF2": [-12.4, -10.4, -9.1, -8.1], "optB88-vdW": [-10.5, -6.9, -6.1, -5.5], "HSE06-D3(BJ)": [-15.6, -10.4, -8.5, -7.6], "ωB97M-V": [-17.6, -12.3, -10.5, -9.3], "spread": [7.1, 5.4, 4.4, 3.8]}}]}, "run_times": ["placing of the adsorbate's starts, by geometry alone: 6 s on 4 vCPUs (Intel Xeon).", "relaxations with a learned potential, and not DFT, 2 runs (140 atoms): 1 to 47 s each on one shared H100.", "anneals by molecular dynamics, and relaxations with a learned potential, and not DFT, 3 runs (121 to 140 atoms): 36 to 69 s each on one shared H100.", "search for poses with the learned potential PET-MAD-S 1.6.0 and D3 (140 atoms): 1,542 s on 16 vCPUs (AMD EPYC).", "r²SCAN+rVV10 relaxation, with the learned potential PET-MAD choosing the steps, 15 runs (105 to 140 atoms): 51 to 932 s each on 16 vCPUs (AMD EPYC, Intel Xeon).", "r²SCAN+rVV10 single point, with a search for lower electronic states, 20 runs (105 to 140 atoms): 91 to 915 s each on 16 vCPUs (AMD EPYC, Intel Xeon).", "r²SCAN+rVV10 relaxation of a molecule in the DFT code, with the learned potential PET-MAD choosing the steps (35 atoms): 44 s on 16 vCPUs (AMD EPYC).", "r²SCAN+rVV10 single point of a molecule in the DFT code, with a search for lower electronic states (35 atoms): 50 s on 16 vCPUs (AMD EPYC).", "search for the step's paths with the learned potential PET-MAD and D3(BJ), 3 runs (140 atoms): 4,125 to 7,654 s each on 32 vCPUs (Intel Xeon).", "first guesses at the step's saddles with the learned potential PET-MAD and D3(BJ), 3 runs (140 atoms): 426 to 436 s each on 16 vCPUs (AMD EPYC, Intel Xeon).", "searches for saddles and their ends with a learned potential, and not DFT, 8 runs (140 atoms): 35 to 633 s each on one shared H100.", "turning groups about their bonds, with no energies, 2 runs: 3 s each on 4 vCPUs (AMD EPYC).", "checks of the proposed structures with the learned potential PET-MAD and D3(BJ), 2 runs (140 atoms): 532 to 1,227 s each on 8 vCPUs (AMD EPYC, Intel Xeon).", "r²SCAN+rVV10 search for saddles and their ends in the DFT code, with the learned potential PET-MAD choosing the steps, 2 runs (140 atoms): 2,684 to 7,359 s each on 32 vCPUs (AMD EPYC).", "r²SCAN+rVV10 relaxation of a molecule in the DFT code, with the learned potential PET-MAD choosing the steps, 2 runs (17 to 19 atoms): 54 to 92 s each on 8 vCPUs (Intel Xeon).", "r²SCAN+rVV10 single point of a molecule in the DFT code, with a search for lower electronic states, 2 runs (17 to 19 atoms): 67 to 134 s each on 8 vCPUs (AMD EPYC, Intel Xeon).", "rev-vdW-DF2 single point of a molecule in the DFT code, with a search for lower electronic states (35 atoms): 26 s on 16 vCPUs (AMD EPYC).", "optB88-vdW single point of a molecule in the DFT code, with a search for lower electronic states (35 atoms): 31 s on 16 vCPUs (AMD EPYC).", "HSE06-D3(BJ) single point of a molecule in the DFT code, with a search for lower electronic states (35 atoms): 14 s on one H100.", "ωB97M-V single point of a molecule in the DFT code, with a search for lower electronic states (35 atoms): 19 s on one H200.", "rev-vdW-DF2 single point of a molecule in the DFT code, with a search for lower electronic states, 2 runs (17 to 19 atoms): 49 to 64 s each on 8 vCPUs (Intel Xeon).", "optB88-vdW single point of a molecule in the DFT code, with a search for lower electronic states, 2 runs (17 to 19 atoms): 50 to 62 s each on 8 vCPUs (Intel Xeon).", "HSE06-D3(BJ) single point of a molecule in the DFT code, with a search for lower electronic states, 2 runs (17 to 19 atoms): 71 to 104 s each on 8 vCPUs (Intel Xeon).", "ωB97M-V single point of a molecule in the DFT code, with a search for lower electronic states, 2 runs (17 to 19 atoms): 180 to 222 s each on 8 vCPUs (Intel Xeon).", "rev-vdW-DF2 single point, with a search for lower electronic states, 3 runs (105 to 140 atoms): 53 to 90 s each on 16 vCPUs (AMD EPYC, Intel Xeon).", "optB88-vdW single point, with a search for lower electronic states, 3 runs (105 to 140 atoms): 46 to 210 s each on 16 vCPUs (AMD EPYC, Intel Xeon).", "HSE06-D3(BJ) single point, with a search for lower electronic states (105 atoms): 24 s on one H200.", "ωB97M-V single point, with a search for lower electronic states (105 atoms): 50 s on one H200.", "rev-vdW-DF2 single points on 5 structures in the DFT code, with a search for lower electronic states, 2 runs (140 atoms): 431 to 1,093 s each on 16 vCPUs (Intel Xeon).", "optB88-vdW single points on 5 structures in the DFT code, with a search for lower electronic states, 2 runs (140 atoms): 518 to 527 s each on 16 vCPUs (Intel Xeon).", "HSE06-D3(BJ) single points on 5 structures in the DFT code, with a search for lower electronic states, 2 runs (140 atoms): 3,467 to 8,323 s each on 16 vCPUs (AMD EPYC, Intel Xeon).", "ωB97M-V single points on 5 structures in the DFT code, with a search for lower electronic states (140 atoms): 27,601 s on 16 vCPUs (Intel Xeon).", "r²SCAN+rVV10 search for saddles and their ends in the DFT code, with the learned potential PET-MAD choosing the steps, 2 runs (140 atoms): 737 to 1,505 s each on 16 vCPUs (AMD EPYC).", "a run of the DFT code that needed more memory (123 atoms): 3,394 s on 16 vCPUs (Intel Xeon).", "ωB97M-V single points on 5 structures in the DFT code, with a search for lower electronic states (140 atoms): 5,788 s on 32 vCPUs (AMD EPYC).", "r²SCAN+rVV10 force constants by finite differences in the DFT code, 21 runs (35 to 140 atoms): 222 to 2,171 s each on 16 vCPUs (AMD EPYC, Intel Xeon).", "HSE06-D3(BJ) single point, with a search for lower electronic states, 2 runs (121 to 140 atoms): 523 to 683 s each on 16 vCPUs (AMD EPYC).", "ωB97M-V single point, with a search for lower electronic states, 2 runs (121 to 140 atoms): 2,653 to 5,180 s each on 16 vCPUs (Intel Xeon).", "r²SCAN+rVV10 force constants by finite differences in the DFT code (19 atoms): 611 s on 8 vCPUs (AMD EPYC)."]}